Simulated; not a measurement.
{"property": "core-level binding energies and their shifts (XPS)", "surface": "amorphous HfO₂ with 6.7 OH per nm²", "species": "AlEt3 (triethylaluminium), adsorbed whole. Its Al is bonded to 1 O of the surface.", "structure_from": "r²SCAN+rVV10 in our DFT code relaxed it, after a search with a learned potential. It's the lowest structure found in which the adsorbate stays whole, and its reactions, which may lead lower, weren't searched for. In that functional it lies at -2.01 eV from the clean slab and the free adsorbate.", "series": ["Core levels after adsorption of compounds of Al on amorphous HfO₂ with 6.7 OH per nm², changing the ligands", "Core levels after adsorption of AlEt3 on hydroxylated amorphous oxides, changing the oxide", "Core levels after adsorption of AlEt3 on hydroxylated HfO₂, changing its form and face"], "slab": "The slab was cut from a glass that the learned potential PET-MAD-S 1.6 quenched from the melt, and that r²SCAN+rVV10 relaxed to zero stress. Its lower part is held, and carries three split water molecules. That potential placed the water, and annealed the slab, and r²SCAN+rVV10 then chose among several forms. Here its cell has 63 O, 28 Hf, 29 H, Al and 6 C in all, on 1.19 nm², which makes 0.84 of the added species per nm². This is one patch of 1.2 nm² of one glass, whose sites differ from each other and from other patches'.", "definition": "A binding energy is the energy that takes one electron out of that atom's core shell, with the other electrons relaxed and the nuclei held, as in the main line of an X-ray photoelectron spectrum (XPS). It counts from the clean face's vacuum level, with the substrate's own lines held where they are on the clean face, as spectra are aligned in practice. A measured spectrum counts from the sample's Fermi level, and so lies several eV lower, so it's the distances between the lines here, the substrate's included, that compare with one. A shift is this line less the other, so that a positive one is a higher binding energy. Its initial-state part is the change in the depth of the shell's Kohn–Sham level without a hole, and its final-state part is the rest, which is negative where the hole is better screened. Satellites, multiplets and vibrations are left out.", "method": "Plane-wave PAW DFT in VASP 6.6.1, in r²SCAN, HSE06 and PBEsol, all on that one structure, with a cutoff of 450 eV, real-space projectors, Gaussian smearing of 0.05 eV, the Γ point, and the Coulomb kernel cut off across the vacuum. The PAW files are O, Hf_sv_GW, H, Al_GW and C. Each energy is the difference of two self-consistent total energies, with and without the hole (ΔSCF). The hole is spherical and has no spin, and the rest of the core is frozen. The runs have no spin. The electron leaves the slab. Our own classical correction turns the thin slab, with a hole in every cell, into a thick solid with one hole. It treats the hole as a charge in a layered dielectric (after Komsa and Pasquarello, Phys. Rev. Lett. 110, 095505, 2013), whose permittivity is the slab's own answer to a field in r²SCAN. With a hole the bands' fillings are held, with few or no empty bands, so VASP's warnings of too few bands and of their order are expected. The energy is minimised until a step gains under 3 meV, or for at most 16 steps (twice, if those still gain over 30), in PBEsol from the ground state's orbitals, and then in each other functional from the last one's. That aims at the state which grows out of the ground state, though where the hole pulls an empty level down, electrons can drift into it. Charges are Bader's, from critic2, and count the hole's own. They're only a rough guide to a shift, since a hole makes its atom's basin swell, and the border between two atoms of one element moves easily. So a species' gain of Bader electrons overstates what the hole draws from the slab, most of all where its atom is bonded to the surface. A bond here is a distance within about 0.4 Å of the sum of two covalent radii.", "scale": "The calculation gives only differences, so each functional is made to match one measured line of each element, which no shift depends on: Al 2p3/2 at 72.7 eV from the Fermi level in aluminium (as given by Preobrajenski et al., 2021), with HSE06 made to match r²SCAN on AlCl3 gas instead; C 1s at 290.84 eV in CH4 gas (as given by Wang and Chong, 2025); O 1s at 539.9 eV in H2O gas (as given by Ozaki et al., 2016); Hf 4f7/2 at 14.2 eV from the Fermi level in hafnium (as given by the X-Ray Data Booklet), with HSE06 made to match r²SCAN on HfCl4 gas instead. ", "known_errors": "Our lab check was on OH, water and small molecules on oxides, half of them on TiO₂. r²SCAN missed 14 measured shifts between two lines of one element in one sample by 0.30 eV on average, or 11% of their mean size (HSE06 by 0.31 eV and PBEsol by 0.29 eV), and by 1.1 at most, and had the right sign in 14 of the 14 of 0.2 eV or more. It missed 4 distances between lines of unlike elements by 0.34 eV on average, or 0.16% (HSE06 by 0.26 eV and PBEsol by 0.53 eV), and by 0.5 at most. That met our own marks. It had no case like this one, with such a species on this sort of substrate, so these values' errors may be larger. The scale of Al and Hf is set in a metallic crystal, and carries over to other materials less well. On such scales r²SCAN's binding energies of gases were off from measurements by -0.1 to +0.1 eV for Sn, -1.2 to -0.3 eV for Ti, -1.1 to -0.3 eV for Cr, +0.3 to +0.4 eV for Fe and +0.2 to +0.9 eV for Co (at most 0.3%), and no other element was tested. A distance between such a line and another element's has that error too, and shifts between like compounds should be surer. On the molecules by which we chose the PAW files, r²SCAN's shifts differed on average from those of all-electron PySCF, whose whole core relaxes, by 0.15 eV for Al (6%; 6 molecules; 0.09 eV in the final-state part alone), 0.05 eV for C (1%; 10 molecules; 0.03 eV in the final-state part alone), 0.03 eV for O (2%; 8 molecules; 0.05 eV in the final-state part alone) and 0.04 eV for Hf (2%; 3 molecules; 0.25 eV in the final-state part alone). In tests on a few insulators and semiconductors, a line moved by 0.03 eV on average and 0.16 at most with the holes twice as far apart, at the same coverage (21 holes, in PBEsol); by 0.03 eV on average and 0.10 at most with a thicker slab (9 holes, in PBEsol); by 0.01 eV on average and 0.08 at most with a finer k-mesh (15 holes, in PBEsol); by 0.03 eV on average and 0.13 at most with a cutoff of 600 eV and exact projectors (9 holes, in r²SCAN). Between our thin slabs of one compound, the distance of the substrate's own lines from each other varies by up to about 0.4 eV (0.7 in SrTiO₃). No shift of a surface species from a free molecule was checked against measurements, and such a one also has the error of the face's vacuum level. The lines are for this coverage, and include the field of the species in the other cells. In three PBEsol tests outside metals, a quarter of the coverage moved a line by 0.14 to 0.37 eV, or 14 to 27% of the species' change to the vacuum level. A line also depends on its structure: bonds 0.02 Å shorter moved one molecule's Hf 4f by 0.22 eV.", "substrate": {"about": "Its own lines are of a hole on one atom near the clean slab's middle, which is only 6 Å under its outermost atoms, moved by their initial-state shifts to the mean of that element's atoms there.", "binding_energy_eV": {"Hf 4f7/2": {"r²SCAN": 20.53, "HSE06": 20.5, "PBEsol": 20.19}, "O 1s": {"r²SCAN": 534.35, "HSE06": 534.35, "PBEsol": 534.51}}, "standard_deviation_of_those_atoms'_levels_in_r²SCAN_eV": {"Hf": 0.2, "O": 0.3}, "electronic_permittivity_in_the_slab's_middle_in_r²SCAN": 4.4, "change_of_the_vacuum_level_from_the_clean_face's_in_r²SCAN_eV": 0.67}, "lines": [{"line": "Al 2p3/2", "atom": "Al1", "which_is": "Al in AlEt3, bonded to 3 C, and to O of the surface", "atoms_like_it_with_itself": 1, "bond_lengths_ang": {"C": [2.0, 2.0, 2.0], "surface O": [1.89]}, "height_over_the_clean_face's_outermost_heavy_atom_ang": 0.3, "binding_energy_eV": {"r²SCAN": 76.24, "HSE06": 76.18, "PBEsol": 76.16}, "shifts": [{"from": "free AlEt3's Al bonded to 3 C", "eV": {"r²SCAN": -2.67, "HSE06": -2.7, "PBEsol": -2.72}, "initial-state_part_in_r²SCAN_eV": -1.51, "final-state_part_in_r²SCAN_eV": -1.16}], "in_r²SCAN": {"bader_charge_without_and_with_the_hole_e": [2.31, 2.39], "species'_gain_of_bader_electrons_with_the_hole": 0.16, "correction_for_the_hole's_images_already_included_eV": 2.94}}, {"line": "C 1s", "atom": "C2", "which_is": "C in AlEt3, bonded to 2 H, C and Al", "atoms_like_it_with_itself": 3, "bond_lengths_ang": {"H": [1.1, 1.1], "C": [1.54], "Al": [2.0]}, "height_over_the_clean_face's_outermost_heavy_atom_ang": 1.2, "binding_energy_eV": {"r²SCAN": 287.45, "HSE06": 287.49, "PBEsol": 287.56}, "shifts": [{"from": "free AlEt3's C bonded to 2 H, C and Al", "eV": {"r²SCAN": -1.91, "HSE06": -1.91, "PBEsol": -1.92}, "initial-state_part_in_r²SCAN_eV": -1.0, "final-state_part_in_r²SCAN_eV": -0.91}], "in_r²SCAN": {"bader_charge_without_and_with_the_hole_e": [-0.61, -1.29], "species'_gain_of_bader_electrons_with_the_hole": 0.09, "range_of_the_like_atoms'_initial-state_shifts_from_this_one_eV": [-0.03, 0.06], "correction_for_the_hole's_images_already_included_eV": 3.06}}, {"line": "C 1s", "atom": "C3", "which_is": "C in AlEt3, bonded to 3 H and C", "atoms_like_it_with_itself": 3, "bond_lengths_ang": {"H": [1.09, 1.1, 1.1], "C": [1.54]}, "height_over_the_clean_face's_outermost_heavy_atom_ang": 0.9, "binding_energy_eV": {"r²SCAN": 288.71, "HSE06": 288.73, "PBEsol": 288.72}, "shifts": [{"from": "free AlEt3's C bonded to 3 H and C", "eV": {"r²SCAN": -1.63, "HSE06": -1.62, "PBEsol": -1.65}, "initial-state_part_in_r²SCAN_eV": -0.58, "final-state_part_in_r²SCAN_eV": -1.05}], "in_r²SCAN": {"bader_charge_without_and_with_the_hole_e": [0.0, -1.09], "species'_gain_of_bader_electrons_with_the_hole": 0.07, "range_of_the_like_atoms'_initial-state_shifts_from_this_one_eV": [-0.17, 0.06], "correction_for_the_hole's_images_already_included_eV": 3.03}}, {"line": "O 1s", "atom": "O4", "which_is": "surface O bonded to H and Hf, and to Al of the species", "atoms_like_it_with_itself": 1, "bond_lengths_ang": {"H": [0.99], "Hf": [2.09], "species Al": [1.89]}, "hydrogen_bonds": ["donated to O, 1.80 Å from the H"], "height_over_the_clean_face's_outermost_heavy_atom_ang": -1.3, "binding_energy_eV": {"r²SCAN": 535.99, "HSE06": 535.96, "PBEsol": 535.96}, "shifts": [{"from": "the substrate's own line", "eV": {"r²SCAN": 1.65, "HSE06": 1.61, "PBEsol": 1.45}, "initial-state_part_in_r²SCAN_eV": 0.64, "final-state_part_in_r²SCAN_eV": 1.01}], "in_r²SCAN": {"bader_charge_without_and_with_the_hole_e": [-1.43, -0.88], "correction_for_the_hole's_images_already_included_eV": 2.75}}], "agreement_of_the_functionals": {"shifts_whose_sign_they_agree_on": 4, "shifts_whose_sign_they_disagree_on": 0, "their_mean_span": "0.07 eV, or 4% of the shifts' mean size"}, "clean_face's_top_atoms'_binding_energies_in_r²SCAN_eV": ["O bonded to H and 2 Hf, 2.6 Å deep: 535.39", "O bonded to H and 2 Hf, 1.3 Å deep: 536.52", "O bonded to H and Hf, 1.5 Å deep: 535.20", "O bonded to 3 Hf, 3.4 Å deep: 534.43", "O bonded to 4 Hf, 3.5 Å deep: 533.94", "O bonded to 4 Hf, 3.2 Å deep: 534.44"], "structure": {"about": "In Å, with z along the outward normal. The atoms with lines are numbered, and the rest of the species and the slab's nearest atoms follow.", "cell_ang": [[11.045, 0.0, 0.0], [-0.301, 10.819, 0.0], [0.0, 0.0, 25.0]], "atoms": ["Al1 0.00 0.00 0.00", "C2 -1.24 1.32 0.85", "C3 -2.75 1.07 0.64", "O4 -0.92 -0.56 -1.55", "C 2.28 2.02 -0.05", "C 1.68 0.80 -0.73", "H 3.14 2.44 -0.60", "H 1.55 2.83 0.06", "H 2.63 1.78 0.96", "H 2.44 0.03 -0.86", "H 1.38 1.10 -1.75", "H -3.04 0.08 1.02", "H -3.39 1.80 1.14", "H -3.03 1.08 -0.42", "H -1.00 2.35 0.57", "H -1.04 1.29 1.93", "C 0.72 -2.86 -0.02", "C 0.28 -1.75 0.94", "H -0.04 -3.09 -0.78", "H 1.62 -2.57 -0.58", "H 0.96 -3.81 0.49", "H 1.05 -1.61 1.70", "H -0.60 -2.07 1.51", "H -1.68 -1.10 -1.20", "H -1.57 2.26 -1.39", "H -2.13 -2.60 0.23", "Hf -0.34 -1.22 -3.44", "O 1.80 2.68 -3.44", "Hf 2.37 0.75 -3.98", "O 0.09 0.87 -3.89", "H -4.62 -0.90 -0.82", "O 1.68 -1.05 -3.21", "O -1.97 -2.47 -3.02", "O -1.51 3.01 -2.00", "O -2.79 -2.26 -0.39", "H 5.81 2.84 -1.30", "H -2.10 -4.96 -0.47", "O 4.25 0.77 -2.94", "O 6.37 2.84 -2.08", "Hf -0.20 3.11 -3.64", "O 0.47 -3.15 -4.00", "O -4.83 -1.39 -1.63", "O -2.70 -5.00 -1.21", "O 4.00 -2.82 -2.97", "H -2.07 -2.91 -3.94", "H 4.95 -3.74 -1.11"]}, "run_times": ["the ground state of a slab in VASP, in PBEsol and then r²SCAN and then HSE06, with its answer to a field (127 atoms): 2,238 s on 16 vCPUs (AMD EPYC).", "a core hole of a slab in VASP, in PBEsol and then r²SCAN and then HSE06, 4 runs (127 atoms): 1,234 to 1,576 s each on 16 vCPUs (AMD EPYC, Intel Xeon)."]}